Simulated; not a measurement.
{"material": "amorphous SiO₂/largely crystalline HfO₂ with an oxide layer of Th, at 10.9×10¹⁴ cations/cm²", "family": "thinner and thicker dipole layers between amorphous silica and largely crystalline hafnia", "design": {"dopant": "Th", "codopant": null, "share": 50, "cations": 12}, "added_cations_1e14_per_cm2": {"Th": 10.88}, "method": "Learned potentials made this structure. NEP89 quenched the two films, and PET-MAD relaxed them, and then, with every mass set to 25 u, melted the middle of the stack at 5000 K, held it at 3200 K for 4.5 ps, cooled it to 1400 K in 9 ps and then to 100 K, and relaxed it. r²SCAN at 500 eV (PAW, Γ point, dipole correction) then relaxed it for up to 12 steps, towards 0.12 eV/Å. Atoms tagged 0 stayed where the potentials put them, and those tagged 2 moved as one body. The undoped stacks' and crystalline oxides' values were calculated beforehand in the DFT code, with the same PAW files. A threshold shift is the vacuum step of a blank, which is the same stack with a layer of HfO₂, less this stack's. The blank's layer has as many cations as this one. What HSE06 adds to the blank is taken from a blank with eight. No cell was tested for whether bonds still join the silica to the hafnia.", "check_against_measurements": "At this dose the method failed its check. With La, Al and Y, mean shifts from the blank were 0.37 V off, where predicting no shift gives 0.29, though the three came out in the measured order. From the stack with no layer, which wasn't the check's zero, they were 0.20 V off. The measured values were interpolated or scaled from other doses, and the other elements and quantities are unchecked at this one. No measured shift was compared for Th.", "limits": "There is no silicon channel, gate metal or fixed charge, and the layer was put at the interface by hand. The potentials have no explicit long-range electrostatics. PET-MAD's energies favour large dipoles more than r²SCAN's do, so it probably exaggerates differences between layers. The slab's free faces can set its gap. The melt's height is fixed by an assumed volume for each oxide, which the added thickness mostly repeats.", "note": "This is one small glass. Its step scatters from glass to glass by 0.6 to 1.2 V, depending on the layer, so only the mean of many is a prediction. A state's shares are as the DFT code divides it among the atoms, and another division would give other shares.", "zero_of_the_shifts": "The blank only adds HfO₂ to HfO₂, which should shift nothing, yet its vacuum step lies 0.41 ± 0.05 V from that of the stack with no layer, for an unknown cause. So the zero of these shifts is unsure by about that much, and those from the blank were mostly more negative than the measured ones.", "threshold_shift_of_all_cells_V": {"mean": -0.515, "standard_error": 0.069, "cells": 127, "mean_from_the_stack_with_no_layer": -0.105}, "r2SCAN": {"vacuum_step_hafnia_less_silica_eV": -0.388, "slab_gap_eV": 3.962, "highest_filled_state_shares": {"O": 0.95, "Si": 0.0, "Hf": 0.05, "Th": 0.01}, "lowest_empty_state_shares": {"O": 0.56, "Si": 0.09, "Hf": 0.02, "Th": 0.33}, "threshold_shift_V": -1.269, "largest_force_left_eV_per_angstrom": 0.19, "dopants": {"Th": {"effective_coordination_number": 5.62, "oxygen_bond_angstrom": 2.345, "share_of_its_oxygens_on_Si": 0.3, "share_of_its_oxygens_on_Hf": 0.52}}, "Si_O_Si_bridges": 42, "oxygens_on_one_Si": 12, "O_O_bonds": 0}, "structure_from_the_learned_potentials": {"cell_angstrom": [10.5, 10.5, 32.0], "elements": "O O O O O O O O Si O Si O O O Si O Si O O Si O Si O O Si Si Si O O O Si O O O Si O Si O O O Si O O O O O O O O Si Si Si Si O Si O O O O Si O O Si O Si O Si O O O Si Si Hf O O Hf Hf O O O O Hf O O O O O Hf O Hf O O O O Hf O O Hf O Hf O Hf O O O O O O Hf O O O O Hf Hf Hf O Hf O O Hf O O O Hf O Hf O O O Hf Hf O O Hf O Hf O O O Hf O Hf O Th O O O O O Th O Th Th Th Th O O O O O Th O O O O Th O O O O O O O O Th Th O Th Th", "tags": "001010101101101100101000000111100101010101101000101000101111001110101011212122221212212111121121211212122211222212112122112122122122112111121211111111111111111111111111111111111111", "positions_angstrom": [[5.346, 7.885, 5.781], [6.791, 5.822, 6.182], [7.87, 8.788, 12.288], [0.037, 2.566, 6.997], [4.759, 5.215, 11.228], [3.437, 4.273, 8.416], [6.707, 6.58, 12.217], [1.665, 0.792, 6.029], [3.983, 9.185, 11.242], [6.72, 1.67, 10.432], [1.586, 2.216, 6.791], [7.251, 4.937, 10.17], [8.578, 10.239, 10.372], [2.336, 8.826, 7.528], [8.087, 1.104, 9.696], [1.595, 3.255, 10.209], [7.77, 0.373, 6.63], [4.191, 5.452, 6.158], [6.704, 4.093, 12.646], [1.474, 7.513, 8.004], [6.293, 2.746, 14.914], [8.383, 5.905, 6.451], [7.542, 0.557, 8.225], [5.347, 9.317, 7.978], [9.937, 8.491, 6.241], [5.214, 8.133, 9.092], [2.143, 9.734, 6.166], [10.386, 3.309, 12.186], [5.16, 8.684, 12.321], [3.963, 8.064, 10.074], [9.1, 9.746, 11.811], [5.153, 6.782, 8.177], [8.458, 3.424, 8.316], [1.299, 4.616, 14.015], [2.932, 2.97, 9.231], [4.572, 10.498, 10.531], [5.375, 6.476, 6.58], [6.639, 0.817, 16.724], [8.534, 5.994, 8.076], [2.445, 9.2, 11.693], [9.028, 3.075, 6.818], [6.06, 5.383, 15.041], [9.896, 4.657, 10.019], [8.937, 9.77, 6.331], [1.447, 6.794, 12.08], [9.098, 7.178, 5.704], [3.725, 9.862, 5.725], [1.899, 6.135, 7.224], [9.465, 2.023, 10.06], [8.52, 4.809, 9.187], [6.597, 8.085, 11.675], [2.922, 4.879, 6.985], [5.168, 9.394, 6.349], [10.449, 7.977, 7.696], [10.14, 2.287, 16.271], [0.84, 8.941, 5.462], [6.514, 8.163, 10.066], [3.521, 6.761, 14.09], [9.165, 0.345, 12.975], [0.565, 3.195, 13.658], [6.382, 10.398, 5.916], [2.355, 1.893, 8.178], [1.283, 8.099, 11.169], [4.153, 2.493, 10.175], [5.921, 4.083, 14.062], [8.192, 1.866, 6.122], [5.174, 1.462, 10.943], [2.261, 3.598, 6.193], [1.462, 7.534, 9.639], [8.988, 4.465, 5.967], [10.462, 3.224, 10.58], [6.339, 5.168, 11.478], [4.051, 2.336, 26.113], [9.386, 0.581, 22.636], [2.762, 4.089, 26.483], [2.88, 5.714, 18.851], [1.386, 4.087, 25.013], [0.263, 9.338, 24.716], [8.043, 5.831, 24.522], [8.038, 9.332, 24.522], [2.859, 10.482, 17.992], [4.048, 9.336, 26.113], [6.773, 3.592, 18.496], [5.516, 5.836, 24.715], [5.202, 7.586, 26.534], [7.219, 1.992, 20.7], [2.789, 9.336, 24.53], [0.489, 4.002, 21.229], [6.919, 4.071, 22.707], [0.341, 7.576, 21.068], [9.713, 9.339, 20.903], [8.007, 7.584, 26.474], [4.155, 0.324, 22.36], [4.276, 3.887, 13.887], [1.385, 7.588, 25.015], [1.607, 7.574, 22.892], [2.757, 0.586, 26.484], [2.919, 9.247, 22.436], [7.03, 7.525, 22.956], [4.053, 5.836, 26.111], [9.808, 2.381, 20.866], [6.637, 4.087, 25.008], [4.125, 4.323, 22.203], [10.448, 7.588, 26.538], [5.204, 4.086, 26.535], [2.759, 7.589, 26.486], [1.118, 4.271, 19.121], [10.338, 7.405, 19.072], [9.296, 9.336, 26.106], [2.793, 5.84, 24.529], [0.266, 2.338, 24.717], [5.512, 9.338, 24.718], [4.766, 6.185, 19.373], [9.298, 2.337, 26.106], [5.789, 0.563, 21.147], [0.342, 0.539, 21.196], [5.199, 0.587, 26.537], [3.176, 2.332, 22.372], [8.006, 0.588, 26.47], [10.446, 0.587, 26.534], [4.759, 10.461, 17.275], [8.342, 9.446, 18.378], [8.009, 4.089, 26.483], [7.3, 5.979, 20.58], [6.629, 0.588, 25.005], [8.04, 2.345, 24.522], [8.241, 9.21, 22.443], [0.269, 5.839, 24.722], [10.451, 4.085, 26.536], [1.651, 0.598, 22.846], [1.383, 0.587, 25.013], [9.298, 5.835, 26.108], [4.404, 10.121, 15.182], [2.034, 6.08, 20.785], [6.632, 7.588, 25.004], [1.725, 9.286, 20.787], [3.124, 6.035, 22.482], [6.874, 0.62, 22.894], [5.244, 8.463, 17.182], [2.791, 2.334, 24.531], [8.265, 5.84, 22.392], [5.514, 2.338, 24.717], [8.348, 2.35, 22.425], [9.456, 4.075, 22.68], [2.234, 2.17, 18.491], [10.413, 8.865, 11.497], [0.291, 0.74, 19.044], [9.877, 2.823, 14.728], [1.226, 2.208, 16.482], [3.313, 5.225, 16.823], [0.663, 9.196, 17.965], [4.103, 2.03, 16.706], [9.329, 5.329, 18.392], [5.268, 4.014, 17.009], [8.07, 1.062, 18.471], [1.634, 6.536, 15.726], [7.072, 9.112, 14.842], [9.369, 0.814, 16.273], [5.692, 0.14, 19.091], [1.765, 2.108, 13.551], [4.132, 7.689, 22.155], [7.717, 0.669, 14.693], [9.324, 3.036, 17.451], [7.534, 6.458, 17.765], [1.711, 4.042, 22.837], [6.887, 9.302, 20.947], [2.94, 5.292, 12.512], [1.862, 2.239, 20.864], [10.414, 5.613, 16.589], [5.047, 1.493, 12.55], [9.472, 7.513, 22.551], [9.883, 5.664, 20.843], [3.887, 3.797, 18.907], [0.741, 8.524, 15.945], [4.588, 2.209, 20.902], [6.618, 7.887, 19.099], [5.4, 7.834, 15.019], [2.211, 7.326, 17.876], [5.765, 4.189, 20.547], [3.717, 1.627, 14.405]]}, "structure_after_r2SCAN": {"cell_angstrom": [10.5, 10.5, 32.0], "elements": "O O O O O O O O Si O Si O O O Si O Si O O Si O Si O O Si Si Si O O O Si O O O Si O Si O O O Si O O O O O O O O Si Si Si Si O Si O O O O Si O O Si O Si O Si O O O Si Si Hf O O Hf Hf O O O O Hf O O O O O Hf O Hf O O O O Hf O O Hf O Hf O Hf O O O O O O Hf O O O O Hf Hf Hf O Hf O O Hf O O O Hf O Hf O O O Hf Hf O O Hf O Hf O O O Hf O Hf O Th O O O O O Th O Th Th Th Th O O O O O Th O O O O Th O O O O O O O O Th Th O Th Th", "tags": "001010101101101100101000000111100101010101101000101000101111001110101011212122221212212111121121211212122211222212112122112122122122112111121211111111111111111111111111111111111111", "positions_angstrom": [[5.346, 7.885, 5.781], [6.791, 5.822, 6.182], [7.866, 8.776, 12.192], [0.037, 2.566, 6.997], [4.796, 5.152, 11.195], [3.437, 4.273, 8.416], [6.685, 6.545, 12.263], [1.665, 0.792, 6.029], [3.945, 9.121, 11.242], [6.703, 1.516, 10.464], [1.586, 2.216, 6.791], [7.277, 4.953, 10.195], [8.714, 10.161, 10.28], [2.336, 8.826, 7.528], [8.093, 1.028, 9.714], [1.591, 3.255, 10.204], [7.77, 0.373, 6.63], [4.191, 5.452, 6.158], [6.718, 3.994, 12.633], [1.474, 7.513, 8.004], [6.407, 2.509, 14.902], [8.383, 5.905, 6.451], [7.542, 0.557, 8.225], [5.347, 9.317, 7.978], [9.937, 8.491, 6.241], [5.214, 8.133, 9.092], [2.143, 9.734, 6.166], [10.396, 3.144, 12.185], [5.158, 8.63, 12.284], [3.958, 8.026, 10.052], [9.183, 9.62, 11.728], [5.153, 6.782, 8.177], [8.458, 3.424, 8.316], [1.338, 4.321, 14.012], [2.932, 2.97, 9.231], [4.465, 10.449, 10.5], [5.375, 6.476, 6.58], [6.97, 0.371, 16.722], [8.534, 5.994, 8.076], [2.429, 9.031, 11.736], [9.028, 3.075, 6.818], [6.108, 5.127, 15.047], [9.887, 4.62, 10.042], [8.937, 9.77, 6.331], [1.542, 6.546, 11.992], [9.098, 7.178, 5.704], [3.725, 9.862, 5.725], [1.899, 6.135, 7.224], [9.443, 1.997, 10.031], [8.52, 4.809, 9.187], [6.593, 8.038, 11.651], [2.922, 4.879, 6.985], [5.168, 9.394, 6.349], [10.449, 7.977, 7.696], [10.509, 1.63, 16.149], [0.84, 8.941, 5.462], [6.521, 8.116, 10.044], [3.563, 6.376, 14.082], [9.316, 0.21, 12.885], [0.671, 2.887, 13.592], [6.382, 10.398, 5.916], [2.355, 1.893, 8.178], [1.315, 7.895, 11.181], [4.139, 2.46, 10.197], [5.952, 3.828, 14.065], [8.192, 1.866, 6.122], [5.135, 1.369, 10.974], [2.261, 3.598, 6.193], [1.491, 7.46, 9.613], [8.988, 4.465, 5.967], [10.445, 3.176, 10.579], [6.358, 5.112, 11.512], [4.42, 1.451, 26.108], [9.757, -0.252, 22.635], [3.131, 3.204, 26.478], [3.186, 5.012, 18.882], [1.754, 3.203, 25.008], [0.632, 8.454, 24.712], [8.412, 4.946, 24.518], [8.406, 8.448, 24.517], [3.236, 9.956, 18.055], [4.417, 8.451, 26.109], [7.251, 2.846, 18.494], [5.885, 4.952, 24.71], [5.571, 6.701, 26.529], [7.54, 1.165, 20.69], [3.158, 8.452, 24.526], [0.826, 3.145, 21.255], [7.274, 3.177, 22.724], [0.644, 6.735, 21.069], [10.03, 8.53, 20.886], [8.376, 6.7, 26.47], [4.501, -0.588, 22.301], [4.33, 3.622, 13.838], [1.754, 6.704, 25.01], [1.937, 6.71, 22.899], [3.126, -0.298, 26.48], [3.244, 8.365, 22.419], [7.381, 6.655, 22.942], [4.422, 4.951, 26.106], [10.111, 1.56, 20.836], [7.006, 3.203, 25.003], [4.479, 3.479, 22.192], [10.817, 6.704, 26.533], [5.573, 3.202, 26.531], [3.128, 6.704, 26.482], [1.443, 3.518, 19.145], [10.401, 6.606, 19.131], [9.665, 8.451, 26.101], [3.162, 4.955, 24.525], [0.635, 1.454, 24.712], [5.881, 8.454, 24.713], [5.171, 5.494, 18.962], [9.667, 1.453, 26.102], [6.132, -0.315, 21.116], [0.681, -0.288, 21.183], [5.568, -0.297, 26.533], [3.506, 1.448, 22.353], [8.375, -0.296, 26.466], [10.815, -0.298, 26.53], [5.064, 10.017, 17.234], [8.698, 8.824, 18.23], [8.378, 3.205, 26.479], [7.67, 5.003, 20.571], [6.998, -0.297, 25.001], [8.409, 1.46, 24.518], [8.551, 8.353, 22.413], [0.638, 4.954, 24.717], [10.82, 3.201, 26.532], [2.013, -0.253, 22.825], [1.752, -0.297, 25.008], [9.667, 4.95, 26.104], [4.562, 9.8, 15.17], [2.376, 5.281, 20.795], [7.001, 6.703, 25.0], [2.025, 8.432, 20.776], [3.452, 5.166, 22.496], [7.23, -0.275, 22.861], [5.561, 7.986, 17.036], [3.16, 1.449, 24.526], [8.614, 4.985, 22.379], [5.882, 1.454, 24.712], [8.703, 1.491, 22.428], [9.826, 3.199, 22.713], [2.548, 1.575, 18.426], [10.406, 8.606, 11.464], [0.583, -0.007, 19.024], [10.109, 2.387, 14.734], [1.621, 1.486, 16.218], [3.478, 4.469, 16.876], [0.804, 8.44, 18.06], [4.42, 1.56, 16.775], [9.536, 4.531, 18.477], [5.745, 3.853, 17.169], [8.442, 0.522, 18.439], [1.856, 5.868, 15.832], [7.187, 8.774, 14.691], [9.632, 0.248, 16.108], [6.086, -0.648, 19.047], [1.937, 1.915, 13.356], [4.452, 6.809, 22.141], [7.841, 0.318, 14.644], [9.874, 2.297, 17.491], [7.63, 5.549, 17.668], [2.07, 3.174, 22.838], [7.207, 8.413, 20.889], [2.96, 4.946, 12.438], [2.193, 1.415, 20.838], [10.602, 4.948, 16.695], [5.038, 1.308, 12.57], [9.808, 6.682, 22.546], [10.244, 4.812, 20.894], [4.266, 3.133, 19.017], [1.032, 7.885, 16.025], [4.93, 1.342, 20.918], [6.978, 7.331, 18.817], [5.457, 7.531, 14.82], [2.389, 6.624, 18.024], [6.138, 3.278, 20.604], [3.764, 1.385, 14.574]]}, "run_times": ["melt and quench of 2 cells with the learned potential PET-MAD, 64 runs (180 atoms): 2,198 to 5,347 s each on 4 vCPUs (AMD EPYC, Intel Xeon).", "r²SCAN relaxation, 127 runs (180 atoms): 214 to 1,680 s each on 16 vCPUs (AMD EPYC, Intel Xeon).", "HSE06 single point, 4 runs (180 atoms): 546 to 1,137 s each on 16 vCPUs (AMD EPYC, Intel Xeon)."]}